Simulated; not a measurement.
{"material": "amorphous Ge₃₇Si₃₁Te₃₂", "family": "selector and phase-change alloys", "design": {"base": "Si", "second": "Ge", "second_percent": 37, "third": "Te", "third_percent": 32, "fourth": null, "fourth_percent": 0}, "nominal_atomic_percent": {"Ge": 37.0, "Si": 31.0, "Te": 32.0}, "method": "One cell of this glass, which learned potentials quenched from the melt and DFT then relaxed. One cell's values scatter about the glass's. The melts were cooled under a load, which was chosen to bring six trial glasses near their measured densities. So fast a quench leaves more disorder than a real glass has, and the composition may really crystallise or unmix. The cells were relaxed in r²SCAN+rVV10 at one k-point, without spin, first by VASP and then more tightly by our DFT code, which moved this cell's atoms by up to 0.64 Å. The density, the neighbours, the spectrum and HSE06's levels are our DFT code's, of the cells as it left them. The moduli, the formation energy and any dielectric constant are VASP's, of the cells as VASP had left them. A cell counts as relaxed if no force is over 0.15 eV/Å. A learned potential proposes how the ions follow a strain or a field, and directions in which it slides are pinned. That can leave one cell's modulus a fifth too high. The moduli are Voigt's averages, an upper bound. Neighbours are counted within 0.4 Å of the sum of their covalent radii but not across four-membered rings, and their means are over the atoms. The mean bond length averages each kind of bond's median. The formation energy is from the elements' crystals and molecules, whose runs had their own cutoff and k-meshes, with no correction. The electrons' responses are plain r²SCAN's. The spectrum is our DFT code's, of independent electrons on a 2×2×2 mesh, with the empty bands raised by HSE06's shift. Tauc's line is fitted where α is 100,000 to 400,000 per cm. The index is at 1550 nm, from that spectrum alone. The index leaves out the defects' absorption, below the Tauc gap or under 0.25 eV in r²SCAN. A nearly gapless cell's index can be a fifth from the others'. In plain r²SCAN this cell's gap is 0.62 eV at Γ, but 0.39 eV on the spectrum's mesh, so a gap at Γ overstates its band gap.", "check_against_measurements": {"summary": "Against measurements on chalcogenide films and glasses, this method's mean error, and its root-mean-square error in a change, were: density 3% low and 4% (32 cases, and 1 with no value); Young's modulus 14% low and 20% (32 cases); index 7% high and 11% (18 cases); dielectric constant κ 4% high and 24% (8 cases, and 2 with no value); Tauc gap 22% low and 29% (27 cases). Over amorphous materials of all sorts, they were 1% high and 2% for 50 bond lengths, and 1% high and 13% for 53 coordination numbers. Between like materials the Tauc gap did no better than predicting no change. There were too few cases to judge dielectric constant κ. No formation energy or thermal conductivity was compared. The check didn't have our DFT code's relaxation, spectra and levels, so the errors with those are untested.", "properties": {"density": {"bar": "met", "least_change_taken_as_resolved": "10%"}, "Young's modulus": {"bar": "missed, with an error in a change of 20%, against a bar of 13% and 44% for predicting no change", "least_change_taken_as_resolved": "22%"}, "refractive index": {"bar": "missed, with an error in a change of 11%, against a bar of 3.5% and 22% for predicting no change", "least_change_taken_as_resolved": "13%"}, "mean bond length": {"bar": "missed, with an error in a change of 2.7% among films, against a bar of 2% and 22% for predicting no change", "least_change_taken_as_resolved": "4%"}, "mean coordination number": {"bar": "missed, with an error in a change of 13% (15% among films), against a bar of 10% and 69% for predicting no change", "least_change_taken_as_resolved": "17%"}}, "failed": {"Tauc gap, between like materials": "an error in a change of 29%, against a bar of 9% and 24% for predicting no change"}}, "atoms_in_the_cell": {"Ge": 37, "Si": 31, "Te": 32}, "density_g_per_cm3": 4.74, "youngs_modulus_gpa": null, "mean_coordination": 3.36, "mean_bond_length_angstrom": 2.516, "formation_energy_ev_per_atom": 0.127, "refractive_index": 4.571, "tauc_gap_ev": null, "bulk_modulus_gpa": null, "shear_modulus_gpa": null, "hse06_gap_between_levels_at_gamma_ev": 0.861, "failures": ["It gave no response to a field. As VASP had left it, its ε∞ was very uneven or far too large, as a level in the gap can make it, and is left out."], "structure_from_the_learned_potential": {"cubic_cell_side_angstrom": 13.915, "positions_angstrom": {"Ge": [[4.518, 10.823, 13.814], [11.254, 7.017, 10.699], [5.897, 6.466, 4.733], [0.677, 8.42, 8.165], [13.693, 4.927, 9.758], [7.375, 2.858, 8.266], [11.85, 1.731, 11.9], [3.034, 5.32, 0.905], [10.862, 0.813, 8.684], [4.689, 12.709, 9.345], [12.689, 13.076, 0.424], [9.568, 11.499, 13.295], [6.025, 4.299, 3.666], [11.945, 7.241, 4.616], [11.608, 8.577, 1.006], [10.158, 3.524, 11.316], [11.815, 9.555, 3.308], [3.121, 2.679, 9.171], [1.139, 5.989, 7.985], [3.334, 4.716, 7.791], [6.029, 0.241, 0.204], [9.077, 12.128, 10.936], [4.487, 2.814, 11.323], [4.436, 1.664, 1.396], [8.04, 10.601, 1.129], [3.843, 0.629, 7.894], [3.461, 7.699, 1.26], [12.994, 1.975, 7.907], [4.192, 8.913, 3.258], [8.097, 0.451, 11.349], [8.292, 1.324, 13.715], [2.274, 0.27, 4.076], [5.705, 13.776, 11.575], [2.031, 1.744, 0.819], [9.046, 1.993, 9.763], [3.881, 9.801, 7.045], [0.64, 3.318, 13.305]], "Si": [[5.264, 2.448, 5.015], [6.575, 11.74, 5.56], [12.202, 3.761, 6.454], [3.279, 11.078, 3.644], [5.255, 12.383, 3.637], [8.63, 3.608, 0.852], [8.457, 4.366, 6.77], [4.528, 0.727, 3.592], [6.554, 8.37, 3.441], [2.743, 9.303, 9.039], [13.667, 7.384, 0.418], [7.75, 9.753, 4.929], [7.092, 6.338, 6.767], [7.525, 8.256, 1.289], [0.733, 2.759, 9.478], [5.999, 1.355, 6.963], [5.792, 11.054, 7.689], [2.428, 11.207, 5.821], [2.188, 13.535, 6.356], [6.084, 12.011, 1.423], [4.951, 3.979, 1.578], [11.278, 4.868, 9.647], [9.556, 7.387, 0.327], [9.064, 3.118, 4.801], [10.559, 5.162, 7.447], [1.628, 12.359, 2.661], [10.711, 7.467, 6.772], [8.445, 8.315, 6.721], [7.673, 13.734, 6.102], [5.267, 6.043, 8.354], [8.33, 4.383, 3.066]], "Te": [[9.918, 12.96, 7.009], [3.537, 7.543, 5.47], [6.292, 11.158, 11.862], [13.67, 13.578, 6.947], [2.471, 11.49, 10.19], [3.012, 3.653, 5.453], [0.3, 9.755, 5.914], [1.56, 9.174, 0.272], [9.325, 6.672, 3.759], [0.582, 1.25, 11.451], [7.719, 9.72, 8.721], [6.601, 4.699, 13.696], [8.036, 0.983, 3.887], [10.659, 5.097, 0.395], [12.012, 10.393, 13.116], [0.066, 5.376, 5.673], [13.016, 12.111, 3.051], [0.514, 5.386, 1.799], [11.594, 13.173, 10.738], [11.479, 2.625, 4.361], [13.728, 6.858, 11.759], [9.903, 13.521, 1.039], [6.376, 4.493, 10.097], [4.342, 7.675, 10.111], [0.856, 2.159, 3.129], [9.073, 7.99, 11.802], [12.325, 2.021, 0.55], [1.831, 13.056, 0.24], [2.944, 4.94, 12.209], [11.894, 8.781, 8.766], [5.504, 8.231, 13.6], [9.461, 10.947, 3.42]]}}, "structure_relaxed_by_dft": {"cubic_cell_side_angstrom": 13.885, "positions_angstrom": {"Ge": [[4.469, 10.822, 13.645], [11.313, 7.406, 11.029], [5.72, 6.413, 4.679], [0.679, 8.485, 8.149], [13.636, 5.016, 9.862], [7.377, 2.88, 8.275], [12.067, 1.679, 11.793], [3.035, 5.327, 0.97], [10.849, 0.845, 8.677], [4.639, 12.76, 9.43], [12.641, 12.995, 0.486], [9.541, 11.474, 13.21], [6.082, 4.253, 3.697], [11.889, 7.242, 4.598], [11.536, 8.434, 0.712], [10.409, 3.525, 11.267], [11.743, 9.398, 3.078], [3.122, 2.8, 9.135], [1.079, 6.018, 7.986], [3.303, 4.831, 7.747], [6.032, 0.291, 0.183], [9.031, 12.142, 10.859], [4.502, 2.695, 11.264], [4.395, 1.652, 1.415], [7.999, 10.614, 1.058], [3.838, 0.698, 7.935], [3.462, 7.738, 1.155], [13.009, 2.012, 8.01], [4.15, 8.905, 3.169], [8.127, 0.49, 11.324], [8.343, 1.349, 13.693], [2.248, 0.237, 4.148], [5.716, 13.861, 11.538], [1.981, 1.724, 0.906], [9.075, 2.08, 9.785], [4.094, 9.431, 6.913], [0.684, 3.268, 13.242]], "Si": [[5.287, 2.416, 5.046], [6.52, 11.699, 5.588], [12.156, 3.795, 6.591], [3.298, 11.039, 3.701], [5.274, 12.355, 3.618], [8.599, 3.602, 0.872], [8.418, 4.452, 6.826], [4.5, 0.712, 3.613], [6.475, 8.319, 3.423], [2.834, 9.373, 8.914], [13.631, 7.204, 0.149], [7.691, 9.717, 4.897], [6.983, 6.387, 6.714], [7.444, 8.288, 1.26], [0.759, 2.824, 9.594], [6.019, 1.353, 6.999], [5.65, 11.045, 7.747], [2.597, 11.072, 5.945], [2.245, 13.424, 6.418], [6.033, 12.001, 1.344], [4.923, 3.945, 1.651], [11.238, 5.267, 9.803], [9.354, 7.407, 0.071], [9.019, 3.132, 4.883], [10.538, 5.24, 7.562], [1.637, 12.289, 2.702], [10.678, 7.532, 6.787], [8.379, 8.329, 6.72], [7.664, 13.68, 6.139], [5.248, 6.102, 8.367], [8.388, 4.375, 3.093]], "Te": [[9.843, 12.85, 7.107], [3.171, 7.037, 4.7], [6.294, 11.179, 11.742], [13.686, 13.56, 7.053], [2.443, 11.494, 10.2], [3.007, 3.511, 5.508], [0.387, 9.776, 5.866], [1.367, 9.124, 0.493], [9.246, 6.694, 3.798], [0.858, 1.122, 11.418], [7.673, 9.737, 8.716], [6.542, 4.691, 13.725], [8.055, 0.968, 3.908], [10.522, 5.149, 0.228], [12.012, 10.363, 12.905], [0.067, 5.3, 5.659], [13.008, 11.964, 3.107], [0.453, 5.266, 1.684], [11.596, 13.124, 10.675], [11.375, 2.372, 4.703], [0.496, 6.934, 11.572], [9.888, 13.484, 1.065], [6.344, 4.482, 10.075], [4.229, 7.64, 10.139], [0.726, 2.042, 3.183], [8.661, 7.894, 11.598], [12.306, 1.996, 0.499], [1.855, 12.985, 0.278], [3.092, 4.809, 12.239], [11.814, 8.917, 8.726], [5.51, 8.203, 13.46], [9.419, 10.91, 3.383]]}}, "structure_as_vasp_had_left_it": {"cubic_cell_side_angstrom": 13.921, "positions_angstrom": {"Ge": [[4.474, 10.89, 13.783], [11.306, 7.389, 11.064], [5.832, 6.478, 4.747], [0.615, 8.463, 8.228], [13.668, 4.975, 9.883], [7.392, 2.846, 8.307], [12.115, 1.649, 11.786], [3.004, 5.291, 0.917], [10.838, 0.862, 8.723], [4.857, 12.63, 9.397], [12.693, 13.02, 0.481], [9.548, 11.55, 13.249], [6.023, 4.291, 3.736], [11.912, 7.238, 4.616], [11.572, 8.448, 0.647], [10.454, 3.511, 11.307], [11.846, 9.37, 3.025], [3.152, 2.71, 9.139], [1.083, 6.002, 8.023], [3.315, 4.777, 7.784], [6.095, 0.317, 0.249], [8.963, 12.247, 10.925], [4.502, 2.71, 11.305], [4.443, 1.648, 1.464], [8.018, 10.652, 1.053], [3.854, 0.568, 7.978], [3.423, 7.693, 1.232], [13.003, 2.006, 8.009], [4.179, 8.927, 3.206], [8.042, 0.547, 11.446], [8.378, 1.375, 13.816], [2.246, 0.238, 4.128], [5.591, 0.068, 11.673], [2.038, 1.723, 0.874], [9.062, 2.069, 9.87], [3.943, 9.62, 6.964], [0.716, 3.237, 13.22]], "Si": [[5.247, 2.437, 5.095], [6.615, 11.703, 5.535], [12.191, 3.812, 6.579], [3.309, 11.083, 3.695], [5.292, 12.396, 3.656], [8.598, 3.639, 0.902], [8.47, 4.415, 6.862], [4.513, 0.713, 3.667], [6.532, 8.363, 3.426], [2.779, 9.291, 9.003], [13.675, 7.218, 0.093], [7.795, 9.735, 4.88], [7.08, 6.364, 6.759], [7.465, 8.323, 1.254], [0.77, 2.781, 9.577], [5.995, 1.34, 7.024], [5.753, 10.994, 7.615], [2.481, 11.186, 5.899], [2.18, 13.517, 6.417], [6.077, 12.071, 1.401], [4.905, 3.958, 1.662], [11.269, 5.248, 9.824], [9.363, 7.433, 0.049], [9.034, 3.147, 4.885], [10.579, 5.233, 7.584], [1.666, 12.324, 2.659], [10.712, 7.532, 6.821], [8.437, 8.333, 6.72], [7.662, 13.724, 6.157], [5.298, 6.044, 8.361], [8.343, 4.4, 3.121]], "Te": [[9.877, 12.938, 7.089], [3.362, 7.402, 5.218], [6.25, 11.25, 11.825], [13.623, 13.624, 6.955], [2.527, 11.482, 10.15], [2.982, 3.601, 5.473], [0.324, 9.809, 5.938], [1.39, 9.128, 0.46], [9.272, 6.695, 3.777], [0.878, 1.083, 11.409], [7.723, 9.752, 8.7], [6.534, 4.712, 13.778], [8.055, 0.985, 3.929], [10.515, 5.163, 0.209], [12.006, 10.399, 12.887], [0.062, 5.352, 5.673], [13.093, 11.954, 3.103], [0.418, 5.274, 1.638], [11.583, 13.135, 10.682], [11.419, 2.5, 4.605], [0.471, 6.956, 11.529], [9.959, 13.519, 1.103], [6.381, 4.483, 10.1], [4.455, 7.729, 10.097], [0.758, 2.062, 3.143], [8.635, 7.888, 11.612], [12.379, 1.975, 0.461], [1.904, 13.015, 0.241], [3.117, 4.896, 12.229], [11.765, 8.937, 8.775], [5.456, 8.244, 13.58], [9.534, 10.884, 3.344]]}}, "notes_on_the_results": {"why_null": "Values of tauc_gap_ev that aren't known to be sound are left out. Values of youngs_modulus_gpa, bulk_modulus_gpa and shear_modulus_gpa that aren't known to be sound are left out."}, "run_times": ["melt and quench on a learned NEP in LAMMPS, and an anneal on PET-MAD-S 1.6, 6 runs (100 atoms): 1,221 to 1,277 s each on 4 vCPUs (AMD EPYC).", "r²SCAN+rVV10 relaxation in our DFT code, 6 runs (100 atoms): 41 to 99 s each on 8 vCPUs (AMD EPYC).", "r²SCAN optical spectrum and HSE06 levels in our DFT code, 6 runs (100 atoms): 94 to 146 s each on 16 vCPUs (AMD EPYC, Intel Xeon)."]}